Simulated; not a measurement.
{"formula": "LiCr5Te8", "space_group": "F-43m", "property": "magnetic ground state among collinear orders", "method": {"name": "r²SCAN+rVV10", "program": "dft", "known_error": "On metals of V to Ni other than oxides and halides in our tests, it told rightly whether a magnet has a net moment or is an antiferromagnet in 82 of 96, made strong magnets' net moments 14% too large on average, and gave moments to 13 of 22 that have no magnetic order. Its competing phases and elements may have used any of our builds. Put on one zero, their energies agreed within 0.13 meV per atom in nine of ten, but about one magnetic run in fifty ended in another state."}, "notes": ["The moments are spins alone, and a site's is that within a sphere whose radius is about 0.4 of its atom's shortest bond.", "A label such as Cr1 counts that element's sites, in the structure's order.", "The values with spin–orbit coupling rest on a further run, with no atom moved and the spins started along c. All the others leave it out.", "The polarisation is averaged over about 0.1 eV.", "In our tests, without rVV10, r²SCAN made most magnetic metals' net moments too large, a few by over half. A weak moment can be several times too large, and even a large one may not be real.", "r²SCAN's large moments on Cr made several metals' volumes over 5% too large in our tests."], "caution": "Some of these results are doubtful; see the notes after them.", "structure": {"cell": {"a": 11.381}, "sites": [["Li", "4a", 0, 0, 0], ["Cr", "4c", 0.25, 0.25, 0.25], ["Cr", "16e", 0.6273, 0.6273, 0.6273], ["Te", "16e", 0.3838, 0.3838, 0.3838], ["Te", "16e", 0.865, 0.865, 0.865]], "relaxed_in": "r²SCAN+rVV10", "starting_structure": "a calculated one from the Alexandria database"}, "values": {"magnetic_order": "ferromagnetic", "kind_of_order_is_decided_in_this_method": true, "net_moment_μB_per_formula_unit": 15.0, "magnetisation_T": 0.47, "site_moments_μB": {"Cr1": 3.51, "Cr2": 3.18, "Te1": -0.21, "Te2": -0.22}, "spin_polarisation_at_fermi_level_percent": 93, "whole_band_gap_of_the_insulating_spin_eV": 1.53, "with_spin_orbit": {"sizes_of_spin_moments_μB": {"Cr": {"from": 3.19, "to": 3.54}, "Te": 0.2}, "net_spin_moment_μB_per_formula_unit": 15.24}, "without_it_on_the_same_k_points": {"sizes_of_spin_moments_μB": {"Cr": {"from": 3.19, "to": 3.51}, "Te": 0.22}, "net_spin_moment_μB_per_formula_unit": 15.0}, "list_of_orders": [{"order": "parallel spins", "energy_meV_per_magnetic_atom": 0}, {"order": "spins opposed in none of the Cr2–Cr2 pairs at 3.95 Å, 2/3 at 4.10 Å and 1/3 of the Cr1–Cr2 pairs at 4.73 Å", "energy_meV_per_magnetic_atom": 62}, {"order": "spins opposed in half of the Cr2–Cr2 pairs at 3.95 Å, none at 4.10 Å and 1/4 of the Cr1–Cr2 pairs at 4.73 Å", "energy_meV_per_magnetic_atom": 81}]}, "ground_state": {"method": "r²SCAN+rVV10", "program": "dft", "energy_above_hull_meV_per_atom": 46}, "notes_on_the_results": {"notes": ["By their coarse meshes of k-points, the list's energies can be several meV off.", "Learned potentials relaxed some other structures of this formula and put them higher, and DFT didn't calculate them, so one may still be lower.", "This is the lowest state found from ten collinear starts. The list's distances and energies, per Cr, are from rougher runs with fewer k-points, on the structure relaxed from parallel spins. With the two compared states relaxed and with the full k-points, the best other state lies 49 meV per Cr higher. The list leaves out further states, from +85 up.", "The Cr ions lie on a symmetry axis and, by a rough count from the net moment, may have their d level partly filled, and no run started from a Jahn–Teller distortion that alternates from ion to ion. So r²SCAN+rVV10 could have missed a gap that needs such a distortion, or an order of the orbitals or charges.", "It is a half-metal, with its gap in the minority spin. The polarisation's average reaches an edge of that gap, so the polarisation isn't a half-metal's 100% in the other spin, and the crystal may only be near one."]}}